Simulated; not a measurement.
{"film": "amorphous MgAl₂O₄", "guest": "Hf", "method": "Plane-wave PAW DFT in our DFT code, at Γ, in fixed periodic cells with one added atom of the guest. Many starts were proposed by a learned potential, and r²SCAN found every structure here, with a cutoff of 330 eV, coarse grids and a held total spin. Energies are single points at those structures, with a free spin and the program's search for lower electronic states, in r²SCAN, r²SCAN+rVV10 and PBEsol at 570 eV, and in HSE06 and DD-PBE0 at 510 eV. (The cutoffs are smooth, and the program's warnings quote their upper ends, 10% higher.) Another method may prefer another site, spin or path than r²SCAN's. DD-PBE0 is PBE0 with 1/ε∞ of exact exchange, here 0.36. A full shell with a wide gap was tested for a magnetic state only in r²SCAN. There is no spin–orbit coupling, and no thermal or zero-point term. A cell's highest filled and lowest empty Kohn–Sham levels are given where they lie at the guest, shifted for its images, which can put them outside the gap.", "cells": "The film is modelled by 6 periodic cells, with no surface, which were chosen from 8 for a low energy and a wide gap. First the learned potential PET-MAD-S 1.6 quenched them from the melt at a median rate of about 60 K/ps, with springs to keep hot anions from pairing. r²SCAN, in an earlier build of our DFT code, then aged each by keeping whichever of over 100 local disturbances lowered it, and r²SCAN+rVV10 relaxed it to zero stress. This record uses 2 of them.", "check_against_measurements": "We found no measured energy of solution or charge level to check these against. Ten ions' bonds in silica, two silicate glasses and As₂Se₃ were a mean of 3.7% from those in X-ray absorption, and mostly too long, which missed our mark of 3%. The measured ions have compensating charges nearby, which these lack, and six are in a glass of another composition.", "known_errors": "Cells scatter by a median 0.14 eV, and in 10 trials another seed's first search moved the stablest energy by a mean of 0.15 eV (each about 6% of a typical one), and at worst by 0.65 eV. In cells four times as large, 9 energies at charge +1 moved by a mean of 0.02 eV (about 1%), 16 at +2 by 0.10 eV (2%), and 10 at higher charges by 0.25 eV (5%), and at worst by 0.53 eV. About a tenth of charged sites have a potential that is centred away from the guest, and can be further off. VASP's r²SCAN, at the same structures, differed from 21 energies of solution by a mean of 0.04 eV (1.5%). A search twice as hard found a site over 0.1 eV lower for 16 of 81 charges, and ended that much higher for 3. Real films have rarer and deeper sites, and other defects, than a few small cells do, and their density may differ.", "film_alone": {"atoms_in_a_cell": {"Al": 30, "Mg": 15, "O": 60}, "density_g_per_cm3": 3.11, "r²SCAN_permittivity_at_Γ_as_a_median_of_three_cells": {"static": 8.49, "optical": 2.79}, "gap_at_Γ_eV": {"r²SCAN": 4.29, "r²SCAN+rVV10": 4.22, "PBEsol": 3.54, "HSE06": 5.33, "DD-PBE0": 7.17}}, "definitions": "An energy of solution is that of moving one atom from its own crystal (hcp Hf, relaxed in each semilocal method on a dense mesh), or from the vacuum, to the lowest site found in a cell. Any electrons go to or from the middle of that method's gap. A real contact sets another Fermi level, and each eV higher adds the charge × 1 eV, so a negative energy needn't mean that the metal dissolves. A charge is the whole cell's, and needn't be the guest's oxidation state. Its images are corrected by Kumagai and Oba's scheme. Charges from 0 to +4 were tried. A learned potential relaxed over 100 starts in a cell, in its voids and its bonds, and at each charge r²SCAN relaxed the lowest few and some others. In cell 1 r²SCAN also started from low sites found there for Mn. In cell 2 r²SCAN also started from low sites found there for Pt, W and Ti. The guest replaces no atom, so a slow reaction with the film could end lower. A charge has values only if r²SCAN leaves no loose electron, hole or spin in the film in at least half of the cells, though the film's own bonds may take up or give a pair of electrons. A level under 0 or over the gap lies in a band. Two of the film's atoms count as bonded up to 0.33 Å over their covalent radii's sum, unless both are Si, Ge, B or P and they share two or more N, O or C neighbours. A bond is listed as broken or made only if their distance also changes by over 0.5 Å, and a metal's contacts with metals, Si or Ge aren't listed.", "stablest_charge_at_mid-gap": {"r²SCAN": "+4", "r²SCAN+rVV10": "+4", "PBEsol": "+4", "HSE06": "+4", "DD-PBE0": "+4"}, "its_mean_energy_of_solution_eV": {"from_its_crystal": {"r²SCAN": -2.52, "r²SCAN+rVV10": -2.86, "PBEsol": -3.04}, "from_the_free_atom": {"r²SCAN": -8.88, "r²SCAN+rVV10": -9.55, "PBEsol": -10.1, "HSE06": -9.66, "DD-PBE0": -10.39}}, "references'_moments_μB": {"the_free_atom": 2.0}, "mean_charge_levels_over_the_valence_edge_eV": {"r²SCAN": {"+4/+1": 3.28, "+1/0": 3.8}, "r²SCAN+rVV10": {"+4/+1": 3.27, "+1/0": 3.77}, "PBEsol": {"+4/+1": 2.95, "+1/0": 3.32}, "HSE06": {"+4/+1": 4.09, "+1/0": 4.58}, "DD-PBE0": {"+4/+1": 5.2, "+1/0": 5.72}}, "methods_agree_on": {"the_stablest_charge": true, "the_sign_from_its_crystal": true, "the_sign_from_the_free_atom": true}, "by_charge": {"0": {"mean_from_its_crystal_eV": {"r²SCAN": 2.53, "r²SCAN+rVV10": 2.29, "PBEsol": 2.05}, "mean_from_the_free_atom_eV": {"r²SCAN": -3.83, "r²SCAN+rVV10": -4.4, "PBEsol": -5.01, "HSE06": -3.45, "DD-PBE0": -3.4}, "r²SCAN_lowest_sites": {"cell 1": {"from_its_crystal_eV": 2.92, "film's_bonds_changed": {"broken": {"Al–O": 4, "Mg–O": 5}, "made": {"Al–O": 3, "Mg–O": 8}}, "neighbours_Å": "O 1.97, O 2.07, O 2.17, O 2.25, O 2.49, O 2.55, Al 2.90", "guest's_Bader_charge_e": 1.83, "cell's_moment_μB": 0, "atoms_within_3.6_Å_of_the_guest_xyz": "O -1.20 -0.35 -1.52; O -0.73 -1.83 0.62; O 1.98 0.50 -0.73; O 1.06 -0.62 1.89; O 0.03 2.17 -1.22; O 1.03 1.94 1.30; Al -2.64 1.11 0.45; Al 1.74 2.30 -0.44; Al -2.55 -1.48 0.57; Al 0.65 -2.42 1.73; Mg -1.59 1.47 -2.22; Al 0.66 0.72 3.02; Al -0.43 2.90 1.70"}, "cell 2": {"from_its_crystal_eV": 2.13, "film's_bonds_changed": {"broken": {"Al–O": 5, "Mg–O": 6}, "made": {"Al–O": 2, "Mg–O": 8}}, "neighbours_Å": "O 1.98, O 2.08, O 2.14, O 2.15, O 2.25, Al 2.91, Mg 3.17", "cell's_moment_μB": 0, "highest_filled_level": {"over_the_film's_valence_edge_eV": 2.43, "share_on_the_guest": 0.22}, "atoms_within_3.6_Å_of_the_guest_xyz": "O -0.49 0.41 -1.87; O -2.02 -0.27 0.39; O 1.62 1.01 0.96; O 1.85 -1.04 -0.37; O -0.80 1.70 1.23; Al 0.11 -2.86 -0.56; Al -2.51 1.49 0.57; Mg 0.80 2.86 0.76; Al -0.89 2.15 -2.04; Mg -0.27 -2.13 2.33; O -0.46 -0.14 3.14; O 0.43 2.95 -1.19; Mg 1.47 0.51 2.88; Mg -0.81 -1.33 -2.90; O 1.67 -1.50 2.45; Al 3.27 0.47 0.46; O 0.74 -2.47 -2.22; Al 2.24 -1.59 -2.01; Al 2.51 -2.18 0.98; O -2.28 2.48 -0.95; Al -3.00 -1.59 0.99"}}}, "+1": {"mean_from_its_crystal_eV": {"r²SCAN": 0.87, "r²SCAN+rVV10": 0.63, "PBEsol": 0.5}, "mean_from_the_free_atom_eV": {"r²SCAN": -5.49, "r²SCAN+rVV10": -6.06, "PBEsol": -6.56, "HSE06": -5.37, "DD-PBE0": -5.54}, "r²SCAN_lowest_sites": {"cell 1": {"from_its_crystal_eV": 1.25, "charge_correction_in_that_eV": 0.18, "film's_bonds_changed": {"broken": {"Al–O": 1, "Mg–O": 4}, "made": {"Al–O": 3, "Mg–O": 7}}, "neighbours_Å": "O 2.10, O 2.15, O 2.18, O 2.29, O 2.39, O 2.40, Al 2.83", "guest's_Bader_charge_e": 1.75, "cell's_moment_μB": 1.0, "guest's_Hirshfeld_moment_μB": 0.51, "highest_filled_level": {"over_the_film's_valence_edge_eV": 3.39, "share_on_the_guest": 0.42}, "atoms_within_3.6_Å_of_the_guest_xyz": "O -1.58 -0.58 -1.25; O 1.96 0.35 -0.81; O -0.45 -2.12 0.31; O 1.27 -0.74 1.76; O 0.99 1.82 1.20; O 0.02 1.97 -1.37; Al -2.18 -1.73 0.11; Al -2.43 1.39 0.43; Al 1.81 2.14 -0.53; Al 0.63 0.60 2.84; Al 0.91 -2.53 1.49; Mg -1.70 1.25 -2.28; Al -0.29 2.99 1.69"}, "cell 2": {"from_its_crystal_eV": 0.5, "charge_correction_in_that_eV": 0.25, "film's_bonds_changed": {"broken": {"Al–O": 3, "Mg–O": 4}, "made": {"Al–O": 1, "Mg–O": 5}}, "neighbours_Å": "O 2.04, O 2.24, O 2.25, O 2.29, O 2.58, O 2.79, Mg 3.17", "cell's_moment_μB": 1.0, "guest's_Hirshfeld_moment_μB": 0.6, "highest_filled_level": {"over_the_film's_valence_edge_eV": 2.97, "share_on_the_guest": 0.5}, "atoms_within_3.6_Å_of_the_guest_xyz": "O -0.27 -1.50 1.36; O -1.91 0.12 -1.17; O 0.88 2.04 -0.40; O 2.11 -0.21 0.88; O -0.17 0.64 2.49; O 0.31 0.61 -2.70; Al -1.76 1.27 1.99; Al -0.47 -2.91 0.33; Al -1.80 -1.71 -1.68; Al -1.35 1.17 -2.46; Mg 0.85 -1.53 -2.64; Mg 1.76 0.94 2.47; Mg 1.95 -2.14 1.45; Al -0.38 -1.05 3.15; O 2.75 -0.50 -1.85; O -2.98 0.07 1.58; Mg 2.09 1.49 -2.24; Al 3.46 -0.03 -0.29; O -1.77 2.78 1.17; O 1.19 -3.36 0.17"}}}, "+4": {"mean_from_its_crystal_eV": {"r²SCAN": -2.52, "r²SCAN+rVV10": -2.86, "PBEsol": -3.04}, "mean_from_the_free_atom_eV": {"r²SCAN": -8.88, "r²SCAN+rVV10": -9.55, "PBEsol": -10.1, "HSE06": -9.66, "DD-PBE0": -10.39}, "r²SCAN_lowest_sites": {"cell 1": {"from_its_crystal_eV": -1.95, "charge_correction_in_that_eV": 3.03, "film's_bonds_changed": {"broken": {"Mg–O": 6}, "made": {"Al–O": 1, "Mg–O": 8}}, "neighbours_Å": "O 2.02, O 2.08, O 2.11, O 2.14, O 2.22, O 2.25, O 2.34", "guest's_Bader_charge_e": 2.71, "cell's_moment_μB": 0, "atoms_within_3.6_Å_of_the_guest_xyz": "O 0.56 -0.30 -1.92; O 0.79 0.08 1.92; O -1.15 1.76 0.12; O -1.10 -1.38 1.21; O 1.49 -1.64 0.05; O -1.84 -0.59 -1.15; O 1.79 1.49 -0.19; Al 0.40 -1.71 2.37; Al -2.51 1.17 -1.07; Al 0.06 1.54 2.57; Al -0.91 -0.11 -2.94; Mg 2.17 0.83 -2.03; Mg 1.08 -2.26 -1.80; Al -3.05 -1.21 0.24; O -1.47 1.54 -2.52; O -3.36 0.57 0.46; O -1.70 1.13 2.85; O 0.64 3.00 1.74; Al 1.45 3.25 0.17; Al 3.21 1.22 0.98"}, "cell 2": {"from_its_crystal_eV": -3.09, "charge_correction_in_that_eV": 2.81, "film's_bonds_changed": {"broken": {"Al–O": 13, "Mg–O": 20}, "made": {"Al–O": 16, "Mg–O": 21}}, "neighbours_Å": "O 2.04, O 2.10, O 2.13, O 2.14, O 2.19, O 2.70, O 2.73, O 2.85", "guest's_Bader_charge_e": 2.78, "cell's_moment_μB": 0, "atoms_within_3.6_Å_of_the_guest_xyz": "O -0.01 2.01 -0.36; O 0.48 -1.62 -1.25; O -1.64 -1.20 0.61; O 0.63 0.43 2.00; O 2.06 0.20 -0.71; O -2.27 1.34 0.58; O -1.50 0.73 -2.16; O 0.55 -2.43 1.39; Al -1.75 2.18 -1.12; Al 2.34 -1.69 -1.09; Al -3.14 -0.23 0.40; Al -1.25 -2.43 1.87; Al 0.69 3.28 0.69; Al 2.15 1.36 2.32; Al 2.45 1.53 -1.90; Al -0.49 -2.37 -2.53; Al 0.41 -0.64 3.45"}}}}, "charges_with_no_value": {"+2": "In r²SCAN an electron lies in the film, away from the guest, in most or all of the cells.", "+3": "In r²SCAN an electron lies in the film, away from the guest, in most or all of the cells."}, "doubts": ["Some of these results are doubtful; see the notes after them."], "notes_on_the_results": {"doubts": ["At charge +4, the cells' sites rank quite differently in DD-PBE0 than in r²SCAN, so the mean there is probably too high, and its levels unsure."]}, "run_times": ["the guest's starting places, by geometry alone, 2 runs: 4 s each on 4 vCPUs (AMD EPYC 9755).", "relaxations with a learned potential, and not DFT, 20 runs (106 atoms): 5 to 23 s each on one shared H100.", "relaxations at each charge, in r²SCAN at the searches' cutoff, in our DFT code, 2 runs (106 atoms): 146 to 170 s each on one H100.", "relaxations at each charge, in r²SCAN at the searches' cutoff, in our DFT code, 12 runs (106 atoms): 45 to 1,523 s each on 4 vCPUs (AMD EPYC 9755).", "single points in r²SCAN, then r²SCAN+rVV10, then PBEsol, with the search for lower states, in our DFT code, 12 runs (105 to 106 atoms): 49 to 478 s each on 8 vCPUs (AMD EPYC, AMD EPYC 9755).", "single points in HSE06, then DD-PBE0, with the search for lower states, in our DFT code, 2 runs (105 atoms): 14 to 19 s each on one H200.", "relaxations of the film with the guest taken out, in r²SCAN at the searches' cutoff, in our DFT code, 5 runs (105 atoms): 136 to 729 s each on 4 vCPUs (AMD EPYC 9755).", "single points in r²SCAN, with the search for lower states, in our DFT code, 5 runs (105 atoms): 73 to 280 s each on 8 vCPUs (AMD EPYC 9755).", "single points in HSE06, then DD-PBE0, with the search for lower states, in our DFT code, 10 runs (106 atoms): 14 to 53 s each on one H100.", "the free atom in r²SCAN, in our DFT code (1 atoms): 132 s on 8 vCPUs (AMD EPYC).", "the free atom in r²SCAN+rVV10, in our DFT code (1 atoms): 177 s on 8 vCPUs (AMD EPYC).", "the free atom in PBEsol, in our DFT code (1 atoms): 54 s on 8 vCPUs (AMD EPYC).", "the free atom in HSE06, in our DFT code (1 atoms): 108 s on 8 vCPUs (AMD EPYC).", "the free atom in DD-PBE0, in our DFT code (1 atoms): 275 s on 8 vCPUs (AMD EPYC 9755).", "the guest's own crystal, relaxed in r²SCAN, in our DFT code (2 atoms): 23 s on 8 vCPUs (AMD EPYC).", "the guest's own crystal, relaxed in r²SCAN+rVV10, in our DFT code (2 atoms): 26 s on 8 vCPUs (AMD EPYC).", "the guest's own crystal, relaxed in PBEsol, in our DFT code (2 atoms): 13 s on 8 vCPUs (AMD EPYC)."]}